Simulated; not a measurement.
{"formula": "InCrF5", "space_group": "Immm", "property": "relaxed structure and formation energy", "method": {"name": "r²SCAN+U (U = 1 eV on Cr)", "program": "dft", "known_error": "On oxides and halides with a U in our tests, it missed measured formation enthalpies by 0.03 eV per atom and volumes by 1% on average. Its competing phases and elements may have used any of our builds. Put on one zero, their energies agreed within 0.13 meV per atom in nine of ten, but about one magnetic run in fifty ended in another state."}, "notes": ["A learned potential took the relaxation's first steps, and DFT finished it. No distortion of lower symmetry was looked for, except any that an order of spins or orbitals brings, so the crystal may be unstable against one.", "The hull is built from a list of measured and predicted phases of these elements, in the same method. Most of those were relaxed by a learned potential and then loosely by DFT, which in a few left the potential's cell as it was.", "The energies of the metals with a U, and of O₂, F₂ and Cl₂, each have a shift that is fitted to measured formation enthalpies.", "In our tests on fluorides of Cr and Co, the method favoured the metal's higher valence by about 0.2 eV per metal atom, which bears on the energy above the hull.", "A label such as F1 counts that element's sites, in the structure's order.", "The formation energy is relative to tetragonal In, Cr's fitted energy and F₂'s fitted energy.", "Our list of phases has no other structure of this formula, so none was compared.", "Its gap is called direct or indirect in the zone of the magnetic cell, which is twice as large as the crystal's primitive cell and folds its bands.", "In our tests on five chlorides and bromides, the gap in r²SCAN with a U was up to 1.5 eV too narrow. We have tested no fluoride, whose gap may be several eV too narrow.", "r²SCAN+U can choose the wrong magnetic order, or give one to a crystal that really has none."], "caution": "Some of these results are doubtful; see the notes after them.", "values": {"formation_energy_eV_per_atom": -2.684, "energy_above_hull_meV_per_atom": 133, "band_gap_eV": 1.87, "gap_is_direct": true, "least_direct_gap_eV": 1.87, "density_g_per_cm3": 4.09, "volume_Å3_per_atom": 15.18, "magnetic_order": "antiferromagnetic", "kind_of_order_is_decided_in_this_method": true, "net_moment_μB_per_formula_unit": 0.0, "dimensions_of_bonding": 3, "is_polar": false, "nearest_neighbours_Å": {"Cr–F": 1.93, "In–F": 2.01}, "neighbours": {"In": "6 F (2 at 2.01, 2 at 2.07 and 2 at 2.08 Å) [InF₆ octahedron]", "Cr": "6 F (2 at 1.93 and 4 at 2.36 Å, the nearest two 180° apart)", "F1": "2 In at 2.01 Å (180° apart)", "F2": "1 In at 2.07 Å and 2 Cr at 2.36 Å", "F3": "1 Cr at 1.93 Å and 1 In at 2.08 Å (Cr–F–In 180°)"}, "shortest_distances_of_other_pairs_Å": {"In–Cr": 3.86}, "lowest_mixture_of_other_formulas": [{"formula": "CrF3", "space_group": "R-3c", "share_of_atoms": 0.571, "formation_energy_eV_per_atom": -3.044, "structure_is_from": "the Materials Project"}, {"formula": "InF2", "space_group": "C2/c", "share_of_atoms": 0.429, "formation_energy_eV_per_atom": -2.512, "structure_is_from": "Alexandria"}], "energy_above_that_mixture_meV_per_atom": 133}, "structure": {"cell": {"a": 4.028, "b": 6.583, "c": 8.017}, "sites": [["In", "2a", 0, 0, 0], ["Cr", "2c", 0.5, 0.5, 0], ["F", "2b", 0, 0.5, 0.5], ["F", "4g", 0, 0.3137, 0], ["F", "4i", 0, 0, 0.2594]], "relaxed_in": "r²SCAN+U (U = 1 eV on Cr)", "before_relaxation": {"source": "a calculated one from the Alexandria database", "space_group": "Immm", "cell": {"a": 4.087, "b": 6.71, "c": 8.15}, "sites": [["In", "2a", 0, 0, 0], ["Cr", "2c", 0.5, 0.5, 0], ["F", "2b", 0, 0.5, 0.5], ["F", "4g", 0, 0.3124, 0], ["F", "4i", 0, 0, 0.2584]]}}, "notes_on_the_results": {"notes": ["Through its 6 F, In shares corners with 2 In (In–F–In 180°) and 6 Cr. Through its 6 F, Cr shares edges with 2 Cr, and corners with 6 In.", "The relaxed crystal is itself among the listed phases, one built by analogy.", "Occupations of the d shells' natural orbitals, out of 1 for each spin, with U = 1 eV on Cr: Cr, majority 0.99, 0.98 × 3, 0.15 and minority 0.12, 0.05 × 2, 0.04, 0.02.", "The electrons with a U may settle in several states, and this is the lowest that a search found in this cell."]}, "run_times": {"relaxation_and_ground_state": ["The learned potential PET-OMat, first guess at the structure, which DFT may not use (7 atoms): 7 s on 4 vCPUs (AMD EPYC).", "r²SCAN+U single point, 13 runs (spin-polarised): from 6 s (7 atoms, 72 k-points, light settings) to 16 s (14 atoms, 54 k-points, light settings) on 4 vCPUs (AMD EPYC), summing to 2.1 min.", "r²SCAN+U single point (14 atoms, 180 k-points, spin-polarised): 11 s on 16 vCPUs (AMD EPYC).", "r²SCAN+U search for the lowest filling of the orbitals, 2 runs (spin-polarised, light settings): 6 s (7 atoms, 32 k-points) and 9 s (14 atoms, 18 k-points) on 4 vCPUs (AMD EPYC).", "r²SCAN+U relaxation (7 atoms, 96 k-points, spin-polarised, 6 steps): 19 s on 4 vCPUs (AMD EPYC).", "r²SCAN+U single point with band energies, 2 runs (14 atoms, 180 k-points, spin-polarised): 14 s (bands at 14 k-points) and 17 s (bands at 79 k-points) on 16 vCPUs (AMD EPYC).", "Together these used 22 vCPU-minutes."]}}